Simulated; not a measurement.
{"series": "A free film of tetragonal (P4₂/nmc) HfO2 with (001) faces, 2 layers of cations thick, at its crystal's own lattice, with both faces ended alike", "what_changes": "the ending", "about": "These values are gathered from the members' own records, and the series may have further members that aren't given here. A pair of members is compared in the methods that have both. The methods disagree on it if two put it in opposite orders, each by more than any stated margin, and it's otherwise too close to tell if one is within that margin. Signs are counted likewise. A percentage is null where the mean size is within the margin. Agreement between methods doesn't show that they're right.", "quantities": [{"quantity": "the film's gap, in eV", "methods_and_checks": [{"for": ["bare"], "about": "Single points, in VASP unless another code is named, on r²SCAN+rVV10 structures that the learned potential PET-MAD searched, at 0 K with static nuclei. One-shot HSE06 is HSE06's energy and levels on r²SCAN+rVV10's orbitals, without self-consistency. The crystals' ionisation energies in HSE06, one-shot or self-consistent, against 9 from photoemission on oxides and GaN: 7% off on average (our mark is 10%), and 3 are too large in size; the changes between them are 71% off (mark 50%), and 24 of 27 go the right way. This missed our marks. A search with twice the effort, from another seed, found a lower form, by over 0.02 J/m², in 0 of 40 bare films that keep their phase. The largest gain was 0.00 J/m², or 0% of their mean surface energy. The records give the forms so found, but a film with no such start may have missed as much. One-shot gaps are wider than self-consistent ones by 10% in TiO2, 32% in CeO2, and within 5% of them in our other compounds that had both."}, {"for": ["2 × (H2O taken up) on each face"], "about": "Single points, in VASP unless another code is named, on r²SCAN+rVV10 structures that the learned potential PET-MAD searched, at 0 K with static nuclei. One-shot HSE06 is HSE06's energy and levels on r²SCAN+rVV10's orbitals, without self-consistency. The crystals' ionisation energies in HSE06, one-shot or self-consistent, against 9 from photoemission on oxides and GaN: 7% off on average (our mark is 10%), and 3 are too large in size; the changes between them are 71% off (mark 50%), and 24 of 27 go the right way. This missed our marks. A search with twice the effort, from another seed, found a lower form, by over 0.02 J/m², in 3 of 34 films with an ending or moved ions that keep their phase. The largest gain was 0.09 J/m², or 8% of their mean surface energy. The records give the forms so found, but a film with no such start may have missed as much. With hydrogen on the faces, the levels depend on which of several nearly tied arrangements is lowest. In 33 of our first 94 watered films with several forms, those within 0.1 eV of each other differed by over 0.5 eV in the vacuum's step, and by up to 1.9 eV, or 30% of an ionisation energy. One-shot gaps are wider than self-consistent ones by 10% in TiO2, 32% in CeO2, and within 5% of them in our other compounds that had both."}, {"for": ["2 × (O replaced by 2 F) on each face"], "about": "Single points, in VASP unless another code is named, on r²SCAN+rVV10 structures that the learned potential PET-MAD searched, at 0 K with static nuclei. One-shot HSE06 is HSE06's energy and levels on r²SCAN+rVV10's orbitals, without self-consistency. The crystals' ionisation energies in HSE06, one-shot or self-consistent, against 9 from photoemission on oxides and GaN: 7% off on average (our mark is 10%), and 3 are too large in size; the changes between them are 71% off (mark 50%), and 24 of 27 go the right way. This missed our marks. A search with twice the effort, from another seed, found a lower form, by over 0.02 J/m², in 3 of 34 films with an ending or moved ions that keep their phase. The largest gain was 0.09 J/m², or 8% of their mean surface energy. The records give the forms so found, but a film with no such start may have missed as much. One-shot gaps are wider than self-consistent ones by 10% in TiO2, 32% in CeO2, and within 5% of them in our other compounds that had both."}], "members": [{"member": "bare", "note": "It keeps its phase only while its symmetry is held.", "r²SCAN+rVV10": 4.5, "one-shot HSE06": 5.76, "HSE06": 5.64}, {"member": "2 × (H2O taken up) on each face", "note": "A film that we count as having left this phase is 0.20 J/m² lower in r²SCAN+rVV10. Any faces with which it leaves its phase are passed over, so its faces needn't be those that it has at other thicknesses.", "r²SCAN+rVV10": 4.4, "one-shot HSE06": 5.31, "HSE06": 5.16}, {"member": "2 × (O replaced by 2 F) on each face", "note": "It has left its phase, as it was cut.", "r²SCAN+rVV10": 5.33, "one-shot HSE06": 6.67, "HSE06": 6.58}], "agreement": {"margin": 0.05, "all methods": {"on_each_member's_sign": {"agree": 3, "disagree": 0}, "on_each_pair's_order": {"agree": 3, "disagree": 0}}, "one-shot HSE06 against r²SCAN+rVV10": {"on_each_member's_sign": {"agree": 3, "disagree": 0}, "on_each_pair's_order": {"agree": 3, "disagree": 0}, "mean_difference": 1.17, "mean_absolute_difference_as_percent_of_the_mean_size": 24.7, "mean_absolute_difference_in_changes_between_members_as_percent_of_their_mean_size": 46.2}, "HSE06 against r²SCAN+rVV10": {"on_each_member's_sign": {"agree": 3, "disagree": 0}, "on_each_pair's_order": {"agree": 3, "disagree": 0}, "mean_difference": 1.05, "mean_absolute_difference_as_percent_of_the_mean_size": 22.1, "mean_absolute_difference_in_changes_between_members_as_percent_of_their_mean_size": 52.7}}}, {"quantity": "the crystal's ionisation energy through the film's faces, as their mean, in eV", "methods_and_checks": [{"for": ["bare"], "about": "Single points, in VASP unless another code is named, on r²SCAN+rVV10 structures that the learned potential PET-MAD searched, at 0 K with static nuclei. One-shot HSE06 is HSE06's energy and levels on r²SCAN+rVV10's orbitals, without self-consistency. The crystals' ionisation energies in HSE06, one-shot or self-consistent, against 9 from photoemission on oxides and GaN: 7% off on average (our mark is 10%), and 3 are too large in size; the changes between them are 71% off (mark 50%), and 24 of 27 go the right way. This missed our marks. A search with twice the effort, from another seed, found a lower form, by over 0.02 J/m², in 0 of 40 bare films that keep their phase. The largest gain was 0.00 J/m², or 0% of their mean surface energy. The records give the forms so found, but a film with no such start may have missed as much. One-shot gaps are wider than self-consistent ones by 10% in TiO2, 32% in CeO2, and within 5% of them in our other compounds that had both."}, {"for": ["2 × (H2O taken up) on each face"], "about": "Single points, in VASP unless another code is named, on r²SCAN+rVV10 structures that the learned potential PET-MAD searched, at 0 K with static nuclei. One-shot HSE06 is HSE06's energy and levels on r²SCAN+rVV10's orbitals, without self-consistency. The crystals' ionisation energies in HSE06, one-shot or self-consistent, against 9 from photoemission on oxides and GaN: 7% off on average (our mark is 10%), and 3 are too large in size; the changes between them are 71% off (mark 50%), and 24 of 27 go the right way. This missed our marks. A search with twice the effort, from another seed, found a lower form, by over 0.02 J/m², in 3 of 34 films with an ending or moved ions that keep their phase. The largest gain was 0.09 J/m², or 8% of their mean surface energy. The records give the forms so found, but a film with no such start may have missed as much. With hydrogen on the faces, the levels depend on which of several nearly tied arrangements is lowest. In 33 of our first 94 watered films with several forms, those within 0.1 eV of each other differed by over 0.5 eV in the vacuum's step, and by up to 1.9 eV, or 30% of an ionisation energy. One-shot gaps are wider than self-consistent ones by 10% in TiO2, 32% in CeO2, and within 5% of them in our other compounds that had both."}, {"for": ["2 × (O replaced by 2 F) on each face"], "about": "Single points, in VASP unless another code is named, on r²SCAN+rVV10 structures that the learned potential PET-MAD searched, at 0 K with static nuclei. One-shot HSE06 is HSE06's energy and levels on r²SCAN+rVV10's orbitals, without self-consistency. The crystals' ionisation energies in HSE06, one-shot or self-consistent, against 9 from photoemission on oxides and GaN: 7% off on average (our mark is 10%), and 3 are too large in size; the changes between them are 71% off (mark 50%), and 24 of 27 go the right way. This missed our marks. A search with twice the effort, from another seed, found a lower form, by over 0.02 J/m², in 3 of 34 films with an ending or moved ions that keep their phase. The largest gain was 0.09 J/m², or 8% of their mean surface energy. The records give the forms so found, but a film with no such start may have missed as much. One-shot gaps are wider than self-consistent ones by 10% in TiO2, 32% in CeO2, and within 5% of them in our other compounds that had both."}], "members": [{"member": "bare", "note": "It keeps its phase only while its symmetry is held.", "r²SCAN+rVV10": 7.64, "one-shot HSE06": 8.35, "HSE06": 8.37}, {"member": "2 × (H2O taken up) on each face", "note": "A film that we count as having left this phase is 0.20 J/m² lower in r²SCAN+rVV10. Any faces with which it leaves its phase are passed over, so its faces needn't be those that it has at other thicknesses.", "r²SCAN+rVV10": 5.69, "one-shot HSE06": 6.4, "HSE06": 6.38}, {"member": "2 × (O replaced by 2 F) on each face", "note": "It has left its phase, as it was cut."}], "agreement": {"margin": 0.05, "all methods": {"on_each_member's_sign": {"agree": 2, "disagree": 0}, "on_each_pair's_order": {"agree": 1, "disagree": 0}}, "one-shot HSE06 against r²SCAN+rVV10": {"on_each_member's_sign": {"agree": 2, "disagree": 0}, "on_each_pair's_order": {"agree": 1, "disagree": 0}, "mean_difference": 0.71, "mean_absolute_difference_as_percent_of_the_mean_size": 10.7, "mean_absolute_difference_in_changes_between_members_as_percent_of_their_mean_size": 0.0}, "HSE06 against r²SCAN+rVV10": {"on_each_member's_sign": {"agree": 2, "disagree": 0}, "on_each_pair's_order": {"agree": 1, "disagree": 0}, "mean_difference": 0.71, "mean_absolute_difference_as_percent_of_the_mean_size": 10.7, "mean_absolute_difference_in_changes_between_members_as_percent_of_their_mean_size": 2.1}}}, {"quantity": "the mean surface stress, in N/m", "methods_and_checks": [{"for": ["bare"], "about": "Single points, in VASP unless another code is named, on r²SCAN+rVV10 structures that the learned potential PET-MAD searched, at 0 K with static nuclei. One-shot HSE06 is HSE06's energy and levels on r²SCAN+rVV10's orbitals, without self-consistency. It hasn't been checked against measurements. A search with twice the effort, from another seed, found a lower form, by over 0.02 J/m², in 0 of 40 bare films that keep their phase. The largest gain was 0.00 J/m², or 0% of their mean surface energy. The records give the forms so found, but a film with no such start may have missed as much."}, {"for": ["2 × (H2O taken up) on each face", "2 × (O replaced by 2 F) on each face"], "about": "Single points, in VASP unless another code is named, on r²SCAN+rVV10 structures that the learned potential PET-MAD searched, at 0 K with static nuclei. One-shot HSE06 is HSE06's energy and levels on r²SCAN+rVV10's orbitals, without self-consistency. It hasn't been checked against measurements. A search with twice the effort, from another seed, found a lower form, by over 0.02 J/m², in 3 of 34 films with an ending or moved ions that keep their phase. The largest gain was 0.09 J/m², or 8% of their mean surface energy. The records give the forms so found, but a film with no such start may have missed as much."}], "members": [{"member": "bare", "note": "It keeps its phase only while its symmetry is held.", "r²SCAN+rVV10": 1.86}, {"member": "2 × (H2O taken up) on each face", "note": "A film that we count as having left this phase is 0.20 J/m² lower in r²SCAN+rVV10. Any faces with which it leaves its phase are passed over, so its faces needn't be those that it has at other thicknesses.", "r²SCAN+rVV10": -1.49}, {"member": "2 × (O replaced by 2 F) on each face", "note": "It has left its phase, as it was cut."}]}]}